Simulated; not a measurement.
{"material": "amorphous Co₉₀Zr₁₀", "nominal_atomic_percent": {"Co": 90.0, "Zr": 10.0}, "how_its_cells_were_made": "The learned potential PET-OMat-S 1.0 cooled 4 melts of about 100 atoms (starting temperature 1700 to 1800 K) at 13 to 43 K/ps, with its pressure corrected to DFT's, to 45% of their starting temperature, and then to 300 K in a few ps. VASP, in r²SCAN at one k-point, with collinear spin from a ferromagnetic start, then relaxed each glass's atoms and volume at 0 K. So fast a quench leaves more disorder than a real glass has, and the composition may really crystallise or unmix.", "cell": "Number 2 of 4. One cell's values scatter about the glass's.", "atoms_in_the_cell": {"Co": 90, "Zr": 10}, "structure": {"method": "A learned potential's quench, relaxed in r²SCAN by VASP.", "cubic_cell_side_angstrom": 10.617, "positions_angstrom": {"Co": [[5.07, 8.7, 2.71], [8.35, 10.29, 10.11], [2.75, 7.31, 9.2], [0.95, 8.85, 2.42], [3.07, 10.33, 2.73], [2.6, 0.65, 5.13], [9.58, 6.37, 5.42], [8.33, 2.27, 8.99], [0.79, 7.55, 10.33], [9.65, 4.56, 7.65], [7.9, 8.25, 5.57], [4.8, 3.31, 0.01], [9.0, 3.73, 2.0], [2.72, 3.99, 1.29], [7.78, 1.6, 2.5], [7.43, 7.47, 9.81], [7.37, 7.54, 3.32], [1.13, 0.74, 1.49], [6.58, 1.49, 4.47], [0.73, 0.35, 6.64], [4.78, 10.19, 4.68], [5.11, 7.36, 8.83], [0.75, 6.97, 3.98], [9.61, 6.28, 9.57], [2.48, 0.35, 10.24], [2.52, 2.59, 10.04], [5.56, 0.46, 2.51], [0.67, 2.23, 5.12], [3.77, 1.67, 1.34], [9.46, 3.89, 10.24], [0.08, 9.86, 0.11], [6.46, 1.18, 0.28], [7.74, 4.92, 8.91], [3.15, 8.41, 4.29], [9.16, 5.99, 3.14], [6.74, 0.57, 8.38], [6.0, 9.46, 9.69], [4.91, 5.13, 1.48], [7.52, 2.11, 6.65], [3.84, 4.23, 3.33], [1.05, 8.98, 5.2], [6.4, 6.93, 7.03], [2.75, 6.12, 4.86], [9.65, 8.6, 9.0], [2.62, 1.03, 7.91], [3.73, 3.28, 8.3], [4.5, 10.09, 0.7], [6.43, 7.02, 1.38], [5.57, 8.01, 5.09], [1.29, 9.45, 8.59], [7.17, 5.95, 4.97], [8.62, 6.77, 7.49], [9.59, 8.62, 3.93], [9.81, 2.42, 6.89], [2.41, 8.96, 0.6], [4.28, 1.84, 3.88], [3.69, 9.44, 8.96], [4.54, 7.72, 0.4], [4.59, 1.15, 9.45], [7.2, 3.42, 0.39], [1.41, 3.01, 7.53], [2.14, 2.15, 3.1], [5.92, 3.71, 4.62], [9.17, 1.63, 0.65], [2.92, 5.4, 7.45], [7.15, 9.79, 3.67], [7.57, 8.92, 7.91], [0.02, 5.56, 1.16], [3.74, 5.38, 9.92], [3.83, 7.41, 6.73], [8.16, 5.55, 0.74], [0.63, 4.72, 5.97], [7.02, 4.42, 6.76], [6.92, 10.32, 6.07], [6.15, 2.99, 8.71], [2.89, 9.54, 6.66], [0.83, 0.13, 3.74], [4.87, 5.49, 5.7], [5.18, 5.09, 8.0], [0.59, 3.03, 1.0], [9.4, 10.39, 2.18], [6.02, 5.55, 10.16], [4.95, 6.4, 3.46], [5.27, 9.26, 7.26], [5.74, 2.91, 2.31], [10.2, 1.96, 2.93], [6.96, 4.95, 2.76], [6.94, 9.41, 1.27], [9.01, 0.22, 7.68], [9.82, 8.91, 6.64]], "Zr": [[0.87, 4.4, 3.35], [1.24, 4.81, 9.5], [9.22, 7.93, 1.26], [0.91, 7.1, 7.2], [8.72, 3.67, 4.7], [9.16, 0.44, 4.95], [0.22, 1.45, 9.28], [2.95, 3.47, 5.61], [2.59, 6.63, 1.87], [4.92, 1.45, 6.69]]}}, "density": {"method": "The volume that VASP's r²SCAN gave after the learned potential's quench.", "known_error": "Against 31 measured amorphous metals it was 3% high on average, and its root-mean-square error in a change was 9%.", "g_per_cm3": 8.62}}